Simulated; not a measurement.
{"formula": "AgAlGeO4", "space_group": "I-4", "property": "electronic permittivity and Born charges", "method": {"name": "HSE06 perturbation theory, with the ions held, on the structure from r²SCAN", "program": "dft", "known_error": "In our tests of HSE06 on 19 crystals without moments, the electronic permittivity was typically 2% from the measured one, and at worst 35% too low."}, "notes": ["The indices and the reflectance, at normal incidence, hold well below the gap and above the vibrations, and the polarisability is by Clausius and Mossotti's relation. A single permittivity is a mean over directions, and the single index and the reflectance follow from the mean electronic permittivity. The principal indices are listed lowest first, and the birefringence is their spread.", "Tensors have x along a and y in the plane of a and b, and a Born tensor is that of the atom at its site's listed position, with a row for each direction of the field.", "The structure's stability wasn't tested in HSE06.", "The remaining notes are on the crystal's structure and ground state.", "r²SCAN puts Cu's and Ag's filled d levels too high, so such a compound's gap is typically 0.8 to 1.5 eV too narrow, and can close."], "structure": {"cell": {"a": 5.059, "c": 7.82}, "sites": [["Ag", "2a", 0, 0, 0], ["Al", "2b", 0, 0, 0.5], ["Ge", "2c", 0, 0.5, 0.25], ["O", "8g", 0.1417, 0.2533, 0.3764]], "relaxed_in": "r²SCAN", "starting_structure": "a calculated one from the Alexandria database"}, "values": {"electronic_permittivity": 2.89, "refractive_index": 1.7, "principal_refractive_indices": [1.697, 1.699, 1.699], "birefringence": 0.002, "reflectance_below_the_gap": 0.067, "electronic_polarisability_Å3_per_formula_unit": 9.22, "electronic_permittivity_tensor": [[2.89, 0, 0], [0, 2.89, 0], [0, 0, 2.88]], "born_charges_e": [{"site": "Ag", "mean": 1.27, "tensor": [[1.36, 0.13, 0], [-0.13, 1.36, 0], [0, 0, 1.11]]}, {"site": "Al", "mean": 2.77, "tensor": [[2.84, -0.32, 0], [0.32, 2.84, 0], [0, 0, 2.62]]}, {"site": "Ge", "mean": 3.22, "tensor": [[3.07, -0.02, 0], [0.02, 3.07, 0], [0, 0, 3.52]]}, {"site": "O", "mean": -1.82, "tensor": [[-1.56, -0.1, -0.25], [-0.2, -2.07, 0.57], [-0.19, 0.53, -1.81]]}]}, "ground_state": {"method": "r²SCAN", "program": "dft", "energy_above_hull_meV_per_atom": 63, "magnetic_order": "none"}, "run_times": {"this_property": ["HSE06 single point (7 atoms, 4×4×4 k-mesh): 6 s on 16 vCPUs (AMD EPYC).", "HSE06 DFPT permittivity and Born charges with their ground state (7 atoms, 4×4×4 k-mesh, further k-points of its own for the field's response): 19 s on 16 vCPUs (AMD EPYC).", "Together these used 6.7 vCPU-minutes."]}}